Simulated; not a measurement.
{"material": "Au₅Sn on InGaP₂(001)", "family": "metallic compounds on III–V and II–VI semiconductors", "design": {"semiconductor": "InGaP2", "face": "(001)", "contact": "Au5Sn"}, "name": "Au₅Sn on InGaP₂(001)", "semiconductor": "InGaP2", "semiconductor_face": "(001)", "contact": "Au5Sn", "contact_structure": "relaxed from COD 1510571", "contact_space_group": "R32", "spin": "none, so any magnetic order is left out", "terminating_element": null, "segregated_element": null, "method": "Periodic cells of alternating semiconductor and contact, each with two interfaces and its own orientation of the contact, which takes the strain. The learned potential PET-MAD chose each cell's endings and arrangement. Our DFT code then relaxed all but the semiconductor's middle in r²SCAN (PAW, 480 eV). A barrier joins r²SCAN's Fermi level to the bulk's HSE06 band edges through the electrostatic potential in that middle, with spin–orbit coupling in the valence edge. It and the interface energy are means of the cell's two interfaces. The interface energy is against the bulk semiconductor and the strained contact, whose strain energy is the learned potential's, at the chemical potentials given, which are in the middle of any range that is left free, and against the pure element for any added atoms. That with no reservoir has each cell at the potentials that favour it least, of those that the two crystals allow with the difference between the two mixed elements held as given. A relaxation has settled once its forces are under 0.12 eV/Å and the next step promises under 0.03 eV, or once they are under 0.35 eV/Å and two steps have gained under 0.03 eV.", "check_against_measurements": {"summary": "This method failed its comparison with measurements on such contacts. Against 47 published barriers of cleanly laid contacts on III–V crystals, nearly all pure metals and two on an antimony-covered face, it was 0.30 eV off (root mean square), and 0.19 eV too low on average. The difference between two contacts on one crystal was 0.22 eV off, which is worse than the 0.17 eV of predicting none, though the difference between two semiconductors under one metal did beat that. These compounds, the ordered alloys and interface energies are unchecked. So these values are this method's, and aren't known to be a real contact's.", "properties": {}}, "notes": ["every interface is clean and at 0 K; the search lets the outer 3 to 4 Å of each crystal mix, which for a reactive metal can take up most or all of the contact, as that may be only 11 Å thick", "the search is short and can miss the lowest arrangement, and the barriers have no image lowering or band bending", "the k-mesh is shifted to leave out the zone's centre, so states at a band's very edge aren't sampled; a negative barrier means that the Fermi level lies in the band, and its size is rough", "VASP supplied the band edges' small steps from the k-mesh to the true extrema, and the spin–orbit shift", "the two mixed elements' chemical potentials differ as the energies of formation of InP and GaP do, or as nearly as the contact allows", "InGaP₂ is an ordered crystal, which stands for the alloy with equal parts"], "caution": "Some of these results are doubtful; see the notes after them.", "electron_barrier_eV": 1.01, "hole_barrier_eV": 0.72, "hse06_band_gap_eV": 1.73, "interface_energy_J_per_m2": 0.28, "interface_energy_with_no_reservoir_J_per_m2": 0.5, "values_are": "means over the cells", "cells_without_a_result": 0, "barrier_standard_error_eV": 0.1, "barrier_standard_error_is": "from the 0.14 eV by which such a contact's cells usually scatter", "chemical_potentials_against_the_elements_eV": {"In": -0.35, "Ga": -0.64, "P": -0.35, "Au": -0.02, "Sn": -0.09}, "cells": [{"contact_face": "(11-23)", "contact_strains_percent": [2.5, -3.7], "area_angstrom2": 48.0, "formula": "Au29Ga12In15P24Sn7", "electron_barrier_eV": 0.99, "hole_barrier_eV": 0.74, "interface_energy_J_per_m2": 0.29, "rough_electron_barriers_at_the_semiconductors_upper_and_lower_faces_from_the_field_in_its_middle_eV": [0.92, 1.06], "k_mesh": [6, 4, 1], "largest_force_eV_per_angstrom": 0.053, "relaxation_settled": true, "thickest_mixed_layer_angstrom": 2.3, "contact_atoms": 36, "contact_atoms_over_3.6_angstrom_from_the_semiconductors": 21, "structure_from_the_learned_potential": {"lattice_angstrom": [[-4.002, 4.002, 0.0], [-4.002, -8.004, 0.0], [-0.233, -1.213, 39.282]], "species": ["Sn", "Au", "Au", "Au", "Au", "Au", "Sn", "Au", "Au", "Au", "Au", "Au", "In", "In", "In", "P", "P", "P", "Ga", "Ga", "Ga", "P", "P", "P", "In", "In", "In", "P", "P", "P", "Ga", "Ga", "Ga", "P", "P", "P", "In", "In", "In", "P", "P", "P", "Ga", "Ga", "Ga", "P", "P", "P", "In", "In", "In", "P", "P", "P", "Ga", "Ga", "Ga", "P", "P", "P", "In", "In", "Au", "Au", "Au", "Sn", "Au", "In", "Sn", "Au", "Au", "Au", "Au", "Au", "Sn", "Au", "Sn", "Au", "Au", "Au", "Au", "Au", "Sn", "Au", "Au", "Au", "Au"], "cartesian_positions_angstrom": [[-4.957, -2.144, -14.716], [-7.442, -3.542, -14.694], [-2.127, -0.83, -14.551], [-4.605, 0.685, -14.473], [-5.868, -5.951, -14.255], [-3.301, -4.545, -14.267], [-4.095, 2.603, -12.502], [-3.612, -2.41, -12.342], [-3.94, -6.222, -12.118], [-5.763, -4.079, -11.786], [-5.312, -0.048, -11.79], [-2.357, 0.058, -11.746], [-6.001, -1.982, -10.003], [-2.063, -2.112, -9.927], [-1.937, 1.949, -9.858], [-4.02, 2.028, -8.37], [-4.04, -2.014, -8.33], [-3.947, -5.988, -8.307], [-3.999, -3.994, -6.999], [-4.002, 0.01, -7.049], [0.003, 0.008, -7.021], [-6.005, -4.008, -5.708], [-1.988, -3.997, -5.716], [-2.005, 0.002, -5.726], [-6.003, -6.003, -4.164], [-6.003, -2.001, -4.164], [-2.001, -2.001, -4.164], [-4.002, -6.003, -2.616], [-4.002, -2.001, -2.616], [-4.002, 2.001, -2.616], [-4.002, -4.002, -1.308], [-4.002, 0.0, -1.308], [0.0, 0.0, -1.308], [-6.003, -4.002, 0.0], [-2.001, -4.002, 0.0], [-2.001, 0.0, 0.0], [-6.003, -6.003, 1.549], [-6.003, -2.001, 1.549], [-2.001, -2.001, 1.549], [-4.002, -6.003, 3.098], [-4.002, -2.001, 3.098], [-4.002, 2.001, 3.098], [-4.002, -4.002, 4.406], [-4.002, 0.0, 4.406], [0.0, 0.0, 4.406], [-6.004, -4.01, 5.713], [-1.996, -4.004, 5.702], [-2.002, -0.009, 5.718], [-6.012, -1.996, 7.249], [-1.981, -2.017, 7.265], [-2.013, 1.995, 7.268], [-4.004, -2.042, 8.787], [-4.004, -5.998, 8.805], [-3.999, 2.005, 8.841], [-3.954, -0.057, 10.077], [-4.079, -4.014, 10.131], [-3.983, -7.963, 10.15], [-6.002, -0.062, 11.33], [-2.0, 0.113, 11.464], [-6.03, -4.104, 11.539], [-1.465, -2.023, 12.668], [-6.112, -2.001, 12.949], [-2.194, 1.973, 13.018], [-3.916, -6.08, 15.024], [-4.622, 1.6, 15.136], [-2.157, 0.147, 15.159], [-4.886, -1.335, 15.303], [-6.491, -4.444, 15.334], [-3.229, -3.45, 15.474], [-2.993, 1.712, 17.568], [-5.528, 0.305, 17.686], [-4.415, -5.005, 17.655], [-6.85, -3.387, 17.941], [-4.112, -2.159, 18.016], [-1.498, -0.784, 18.076], [-5.054, -6.674, 19.952], [-6.389, -1.357, 19.921], [-3.708, 0.024, 19.959], [-2.244, -2.499, 20.354], [-4.9, -3.818, 20.336], [-3.527, 2.864, 20.314], [-4.404, -1.721, 22.242], [-1.781, -0.349, 22.313], [-7.123, -2.975, 22.257], [-5.6, -5.464, 22.619], [-4.278, 1.208, 22.616], [-2.92, -4.134, 22.722]]}, "structure_relaxed_in_r2scan": {"lattice_angstrom": [[-4.002, 4.002, 0.0], [-4.002, -8.004, 0.0], [-0.207, -1.257, 39.224]], "species": ["Sn", "Au", "Au", "Au", "Au", "Au", "Sn", "Au", "Au", "Au", "Au", "Au", "In", "In", "In", "P", "P", "P", "Ga", "Ga", "Ga", "P", "P", "P", "In", "In", "In", "P", "P", "P", "Ga", "Ga", "Ga", "P", "P", "P", "In", "In", "In", "P", "P", "P", "Ga", "Ga", "Ga", "P", "P", "P", "In", "In", "In", "P", "P", "P", "Ga", "Ga", "Ga", "P", "P", "P", "In", "In", "Au", "Au", "Au", "Sn", "Au", "In", "Sn", "Au", "Au", "Au", "Au", "Au", "Sn", "Au", "Sn", "Au", "Au", "Au", "Au", "Au", "Sn", "Au", "Au", "Au", "Au"], "cartesian_positions_angstrom": [[-4.928, -2.104, -14.719], [-7.375, -3.509, -14.655], [-2.101, -0.795, -14.565], [-4.647, 0.655, -14.472], [-5.89, -5.976, -14.279], [-3.359, -4.577, -14.221], [-4.099, 2.603, -12.584], [-3.611, -2.439, -12.345], [-4.019, -6.275, -12.102], [-5.781, -4.075, -11.791], [-5.28, -0.028, -11.745], [-2.378, 0.016, -11.71], [-5.996, -1.984, -10.006], [-2.066, -2.124, -9.911], [-1.926, 1.945, -9.857], [-4.01, 2.029, -8.377], [-4.042, -2.024, -8.324], [-3.937, -5.983, -8.304], [-3.999, -3.993, -6.995], [-3.998, 0.011, -7.056], [0.008, 0.003, -7.025], [-6.005, -4.007, -5.704], [-1.984, -3.998, -5.714], [-2.003, 0.003, -5.728], [-6.003, -6.003, -4.164], [-6.003, -2.001, -4.164], [-2.001, -2.001, -4.164], [-4.002, -6.003, -2.616], [-4.002, -2.001, -2.616], [-4.002, 2.001, -2.616], [-4.002, -4.002, -1.308], [-4.002, 0.0, -1.308], [0.0, 0.0, -1.308], [-6.003, -4.002, 0.0], [-2.001, -4.002, 0.0], [-2.001, 0.0, 0.0], [-6.003, -6.003, 1.549], [-6.003, -2.001, 1.549], [-2.001, -2.001, 1.549], [-4.002, -6.003, 3.098], [-4.002, -2.001, 3.098], [-4.002, 2.001, 3.098], [-4.002, -4.002, 4.406], [-4.002, 0.0, 4.406], [0.0, 0.0, 4.406], [-6.004, -4.011, 5.716], [-1.996, -4.004, 5.706], [-2.002, -0.009, 5.722], [-6.01, -1.999, 7.255], [-1.977, -2.019, 7.273], [-2.007, 1.993, 7.277], [-4.002, -2.051, 8.796], [-3.996, -6.004, 8.822], [-3.994, 1.998, 8.852], [-3.956, -0.068, 10.085], [-4.066, -4.021, 10.151], [-3.976, -7.974, 10.164], [-5.992, -0.074, 11.352], [-1.996, 0.095, 11.462], [-6.02, -4.109, 11.557], [-1.429, -2.026, 12.671], [-6.11, -2.012, 12.989], [-2.163, 1.952, 13.037], [-3.876, -6.112, 15.072], [-4.633, 1.649, 15.148], [-2.19, 0.148, 15.189], [-4.835, -1.245, 15.294], [-6.429, -4.482, 15.325], [-3.289, -3.427, 15.474], [-3.053, 1.778, 17.585], [-5.557, 0.372, 17.666], [-4.453, -4.965, 17.611], [-6.909, -3.342, 17.904], [-4.185, -2.135, 18.029], [-1.571, -0.745, 18.079], [-5.027, -6.627, 19.905], [-6.386, -1.345, 19.902], [-3.695, 0.054, 19.943], [-2.267, -2.535, 20.376], [-4.938, -3.816, 20.303], [-3.554, 2.869, 20.297], [-4.364, -1.718, 22.17], [-1.728, -0.336, 22.233], [-7.118, -2.984, 22.24], [-5.634, -5.472, 22.566], [-4.286, 1.189, 22.592], [-2.939, -4.186, 22.722]]}}, {"contact_face": "(11-23)", "contact_strains_percent": [2.5, -3.7], "area_angstrom2": 48.0, "formula": "Au29Ga12In16P24Sn6", "electron_barrier_eV": 1.03, "hole_barrier_eV": 0.7, "interface_energy_J_per_m2": 0.28, "rough_electron_barriers_at_the_semiconductors_upper_and_lower_faces_from_the_field_in_its_middle_eV": [1.11, 0.96], "k_mesh": [6, 4, 1], "largest_force_eV_per_angstrom": 0.047, "relaxation_settled": true, "thickest_mixed_layer_angstrom": 2.0, "contact_atoms": 35, "contact_atoms_over_3.6_angstrom_from_the_semiconductors": 19, "structure_from_the_learned_potential": {"lattice_angstrom": [[4.002, 4.002, 0.0], [-8.004, 4.002, 0.0], [-1.593, 1.429, 39.268]], "species": ["Sn", "Au", "Au", "Au", "Au", "Au", "Sn", "Au", "Au", "Au", "Au", "Au", "In", "In", "In", "P", "P", "P", "Ga", "Ga", "Ga", "P", "P", "P", "In", "In", "In", "P", "P", "P", "Ga", "Ga", "Ga", "P", "P", "P", "In", "In", "In", "P", "P", "P", "Ga", "Ga", "Ga", "P", "P", "P", "In", "In", "In", "P", "P", "P", "Ga", "Ga", "Ga", "P", "P", "P", "In", "In", "Au", "Au", "In", "In", "Au", "Au", "Au", "Au", "Au", "Au", "Au", "Sn", "Sn", "Au", "Sn", "Au", "Au", "Au", "Au", "Au", "Sn", "Au", "Au", "Au", "Au"], "cartesian_positions_angstrom": [[-1.528, 5.787, -14.601], [0.004, 3.3, -14.828], [-6.768, 4.428, -14.666], [2.808, 2.968, -14.494], [-2.346, 1.664, -14.378], [-3.911, 4.234, -14.277], [-0.026, 1.882, -12.496], [-0.062, 5.998, -12.159], [-3.92, 6.109, -12.138], [-5.923, 4.104, -11.87], [-2.052, 3.961, -11.853], [1.938, 3.992, -11.861], [-1.984, 6.047, -9.983], [-2.06, 1.995, -9.916], [2.058, 2.054, -9.91], [-0.004, 2.002, -8.373], [-3.961, 6.008, -8.326], [-0.03, 6.006, -8.313], [-3.998, 4.008, -7.012], [0.01, 0.013, -7.032], [-0.006, 3.993, -7.03], [-6.001, 4.009, -5.716], [2.004, 4.001, -5.727], [-1.997, 3.997, -5.714], [-2.001, 6.003, -4.164], [2.001, 2.001, -4.164], [-2.001, 2.001, -4.164], [-4.002, 2.001, -2.616], [-4.002, 6.003, -2.616], [0.0, 2.001, -2.616], [-4.002, 4.002, -1.308], [0.0, 0.0, -1.308], [0.0, 4.002, -1.308], [-6.003, 4.002, 0.0], [2.001, 4.002, 0.0], [-2.001, 4.002, 0.0], [-2.001, 6.003, 1.549], [2.001, 2.001, 1.549], [-2.001, 2.001, 1.549], [-4.002, 2.001, 3.098], [-4.002, 6.003, 3.098], [0.0, 2.001, 3.098], [-4.002, 4.002, 4.406], [0.0, 0.0, 4.406], [0.0, 4.002, 4.406], [-5.997, 4.0, 5.71], [1.999, 3.996, 5.705], [-2.003, 3.993, 5.704], [-2.011, 5.992, 7.26], [-2.006, 1.996, 7.264], [-6.0, 6.003, 7.267], [-0.009, 5.967, 8.803], [-0.002, 1.974, 8.807], [-4.002, 6.035, 8.817], [-4.059, 4.0, 10.055], [0.061, 3.954, 10.121], [0.006, 0.02, 10.193], [-2.032, 3.948, 11.299], [-5.962, 4.095, 11.482], [2.009, 3.873, 11.532], [-2.104, 5.929, 12.814], [-2.2, 1.993, 12.892], [-5.803, 5.96, 13.03], [-0.15, 5.541, 14.744], [-0.008, 1.431, 14.866], [-5.007, 4.21, 15.041], [-3.465, 6.582, 15.027], [-1.993, 3.528, 15.294], [1.841, 3.539, 15.314], [-3.909, 2.998, 17.414], [-6.706, 3.804, 17.533], [-4.777, 5.953, 17.564], [0.234, 2.424, 17.537], [-1.895, 5.061, 17.669], [1.93, 4.96, 17.68], [1.738, 3.164, 19.858], [-5.044, 4.445, 19.958], [0.344, 5.837, 20.022], [-2.144, 4.32, 20.309], [-3.447, 7.004, 20.275], [-0.703, 1.673, 20.215], [-1.381, 6.594, 22.295], [0.067, 3.885, 22.137], [1.353, 1.256, 22.274], [2.93, 3.739, 22.541], [-2.383, 2.434, 22.589], [-3.821, 5.05, 22.641]]}, "structure_relaxed_in_r2scan": {"lattice_angstrom": [[4.002, 4.002, 0.0], [-8.004, 4.002, 0.0], [-1.625, 1.452, 39.24]], "species": ["Sn", "Au", "Au", "Au", "Au", "Au", "Sn", "Au", "Au", "Au", "Au", "Au", "In", "In", "In", "P", "P", "P", "Ga", "Ga", "Ga", "P", "P", "P", "In", "In", "In", "P", "P", "P", "Ga", "Ga", "Ga", "P", "P", "P", "In", "In", "In", "P", "P", "P", "Ga", "Ga", "Ga", "P", "P", "P", "In", "In", "In", "P", "P", "P", "Ga", "Ga", "Ga", "P", "P", "P", "In", "In", "Au", "Au", "In", "In", "Au", "Au", "Au", "Au", "Au", "Au", "Au", "Sn", "Sn", "Au", "Sn", "Au", "Au", "Au", "Au", "Au", "Sn", "Au", "Au", "Au", "Au"], "cartesian_positions_angstrom": [[-1.5, 5.769, -14.629], [-0.009, 3.316, -14.831], [-6.767, 4.391, -14.619], [2.776, 2.971, -14.493], [-2.34, 1.662, -14.385], [-3.892, 4.277, -14.272], [-0.003, 1.876, -12.534], [-0.061, 6.013, -12.182], [-3.925, 6.097, -12.142], [-5.944, 4.098, -11.825], [-2.033, 3.958, -11.803], [1.945, 4.001, -11.837], [-1.974, 6.044, -9.962], [-2.076, 1.965, -9.904], [2.057, 2.08, -9.897], [-0.007, 2.0, -8.386], [-3.956, 5.998, -8.332], [-0.032, 6.004, -8.302], [-4.001, 4.004, -7.009], [0.009, 0.013, -7.04], [-0.007, 3.982, -7.03], [-6.006, 4.009, -5.716], [2.004, 4.0, -5.731], [-1.999, 3.998, -5.713], [-2.001, 6.003, -4.164], [2.001, 2.001, -4.164], [-2.001, 2.001, -4.164], [-4.002, 2.001, -2.616], [-4.002, 6.003, -2.616], [0.0, 2.001, -2.616], [-4.002, 4.002, -1.308], [0.0, 0.0, -1.308], [0.0, 4.002, -1.308], [-6.003, 4.002, 0.0], [2.001, 4.002, 0.0], [-2.001, 4.002, 0.0], [-2.001, 6.003, 1.549], [2.001, 2.001, 1.549], [-2.001, 2.001, 1.549], [-4.002, 2.001, 3.098], [-4.002, 6.003, 3.098], [0.0, 2.001, 3.098], [-4.002, 4.002, 4.406], [0.0, 0.0, 4.406], [0.0, 4.002, 4.406], [-5.997, 3.995, 5.716], [2.0, 3.996, 5.712], [-2.002, 3.991, 5.71], [-2.0, 5.986, 7.264], [-1.997, 1.993, 7.269], [-5.992, 5.999, 7.271], [0.002, 5.96, 8.816], [0.007, 1.966, 8.82], [-3.991, 6.028, 8.825], [-4.047, 3.994, 10.061], [0.068, 3.946, 10.13], [0.02, 0.008, 10.201], [-2.024, 3.939, 11.314], [-5.947, 4.085, 11.492], [2.023, 3.867, 11.528], [-2.07, 5.922, 12.832], [-2.232, 1.981, 12.892], [-5.75, 5.957, 13.035], [-0.136, 5.554, 14.755], [-0.005, 1.482, 14.834], [-4.987, 4.218, 15.04], [-3.514, 6.654, 14.972], [-1.983, 3.565, 15.3], [1.81, 3.58, 15.343], [-3.899, 3.044, 17.401], [-6.694, 3.752, 17.489], [-4.829, 5.984, 17.527], [0.248, 2.394, 17.529], [-1.886, 5.074, 17.698], [1.933, 5.016, 17.701], [1.733, 3.16, 19.842], [-5.037, 4.434, 19.916], [0.345, 5.8, 20.005], [-2.169, 4.336, 20.313], [-3.475, 7.027, 20.285], [-0.715, 1.681, 20.235], [-1.376, 6.574, 22.225], [0.061, 3.854, 22.132], [1.333, 1.205, 22.283], [2.896, 3.751, 22.541], [-2.394, 2.47, 22.568], [-3.87, 5.062, 22.66]]}}], "notes_on_the_results": {"notes": ["in all of its cells the two crystals have mixed, so the interface isn't abrupt: the barrier there is that of the mixed layer found, and not of the contact's own crystal and face, and the interface energy includes the heat of that reaction, as far as this thin cell and short search let it go", "the search could add or remove atoms at the chemical potentials given, as if from a reservoir, and the interface energy includes what that gained; had the two crystals been their only source, with pure elements left over or the alloy's proportions shifted, the same cells would give 0.50 J/m², or less if those elements reacted in turn", "along (001) this ordered alloy is a stack of pure planes, and the search tried only three of each face's four endings, so which parent compound's layer meets the contact, and a surplus of up to a plane, may come from that limit or from only a slight preference"]}, "run_times": ["structure search with the learned potential PET-MAD, 2 runs (87 atoms): 314 to 345 s each on 16 vCPUs (AMD EPYC, Intel Xeon).", "r²SCAN relaxation in our DFT code, 2 runs (87 atoms): 138 to 189 s each on 16 vCPUs (Intel Xeon).", "r²SCAN single point in our DFT code (87 atoms): 644 s on 16 vCPUs (Intel Xeon).", "r²SCAN single point in our DFT code (87 atoms): 254 s on 16 vCPUs (Intel Xeon)."]}